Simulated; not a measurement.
{"material": "amorphous Si₇₈B₂₂ oxynitride with 36% N", "nominal_atomic_percent": {"B": 8.46, "N": 22.16, "O": 39.4, "Si": 29.98}, "how_its_cells_were_made": "The learned potential PET-MAD-S 1.6 cooled 6 melts of about 102 atoms (starting temperature 3900 to 4400 K) at 110 to 120 K/ps, with its pressure corrected to DFT's, to 45% of their starting temperature, and then to 300 K in a few ps. VASP, in r²SCAN+rVV10 without spin, then relaxed each glass's atoms and volume at 0 K. Springs kept the hot anions from pairing. So fast a quench leaves more disorder than a real glass has, and the composition may really crystallise or unmix.", "caution": "Some of these results are doubtful; see the notes after them.", "cell": "Number 1 of 6. One cell's values scatter about the glass's.", "atoms_in_the_cell": {"B": 8, "N": 22, "O": 39, "Si": 30}, "structure": {"method": "A learned potential's quench, last relaxed in r²SCAN+rVV10 by our DFT code.", "cubic_cell_side_angstrom": 10.772, "positions_angstrom": {"B": [[3.65, 5.07, 3.82], [7.62, 5.49, 6.67], [3.86, 10.06, 7.68], [3.16, 0.87, 1.81], [7.26, 10.72, 1.68], [5.59, 6.56, 6.62], [9.53, 5.9, 7.95], [9.42, 2.93, 0.51]], "N": [[8.83, 9.11, 6.88], [10.33, 2.36, 5.63], [10.59, 5.25, 8.22], [10.73, 10.08, 1.71], [3.11, 2.23, 1.56], [7.63, 10.47, 0.27], [6.17, 5.29, 6.81], [6.05, 10.13, 2.32], [1.92, 4.23, 9.81], [8.29, 6.44, 7.61], [1.68, 8.63, 2.8], [4.98, 10.24, 6.83], [2.16, 8.66, 10.72], [3.85, 4.28, 2.68], [10.07, 9.68, 4.44], [9.85, 1.52, 0.37], [3.45, 4.52, 5.16], [3.18, 6.46, 3.92], [8.14, 0.82, 2.43], [5.11, 9.24, 10.69], [4.3, 9.0, 4.41], [6.19, 7.84, 6.62]], "O": [[1.28, 4.35, 1.7], [7.57, 3.25, 3.77], [7.86, 8.07, 4.36], [6.83, 1.56, 6.83], [10.02, 4.24, 3.74], [4.22, 8.06, 2.0], [6.43, 3.27, 8.68], [7.29, 10.32, 5.24], [3.46, 10.43, 8.93], [10.59, 1.83, 2.88], [8.33, 4.93, 5.69], [6.94, 7.7, 1.79], [9.65, 7.73, 2.5], [10.12, 3.98, 0.0], [8.37, 1.53, 9.0], [4.38, 5.01, 8.68], [9.74, 10.12, 9.29], [3.55, 0.24, 2.91], [1.7, 6.95, 6.16], [8.3, 3.25, 1.24], [0.72, 6.36, 0.11], [4.61, 3.83, 0.1], [5.91, 2.4, 1.93], [2.7, 10.72, 0.79], [1.64, 3.09, 3.9], [2.35, 7.0, 8.71], [3.38, 6.17, 0.07], [7.13, 8.78, 8.95], [2.22, 1.89, 6.3], [6.01, 0.55, 9.13], [7.95, 5.76, 3.19], [0.5, 8.58, 7.89], [0.27, 0.2, 7.13], [3.13, 8.94, 7.09], [5.31, 0.9, 4.63], [2.12, 4.36, 7.16], [4.45, 2.99, 7.04], [0.53, 2.55, 8.18], [4.23, 6.86, 6.32]], "Si": [[8.97, 0.5, 10.13], [1.5, 9.48, 1.31], [8.12, 7.35, 2.94], [5.64, 8.66, 1.52], [4.56, 3.21, 1.59], [10.65, 8.94, 3.1], [3.56, 4.75, 10.05], [7.64, 8.1, 7.57], [4.72, 8.67, 6.06], [0.02, 2.84, 4.16], [1.84, 7.87, 7.48], [3.03, 3.29, 6.3], [5.37, 4.1, 7.78], [8.49, 4.55, 4.11], [6.47, 9.94, 9.88], [6.9, 1.74, 8.43], [3.25, 8.03, 3.31], [3.49, 9.69, 10.38], [2.32, 3.44, 2.51], [10.18, 9.78, 7.74], [0.76, 4.71, 0.23], [7.49, 2.42, 2.39], [8.62, 9.34, 5.14], [6.15, 0.42, 5.95], [0.57, 1.75, 6.73], [9.86, 0.78, 1.94], [4.92, 10.47, 3.61], [2.93, 6.09, 5.56], [1.02, 4.09, 8.33], [2.09, 7.02, 10.32]]}}, "density": {"method": "The volume that VASP's r²SCAN+rVV10 gave after the learned potential's quench.", "known_error": "It was 4% from the measured density (root mean square) in 45 oxide glasses and dense films.", "g_per_cm3": 2.47}, "thermal_conductivity": {"method": "Calculated by the harmonic theory of Allen and Feldman, in r²SCAN+rVV10 without spin, by our plane-wave PAW DFT code. That relaxed the cell's atoms again at its volume, to 0.003 eV/Å, and found its force constants by perturbation theory, at 500 eV and Γ. They were interpolated to 4×4×4 wavevectors, with the long-ranged forces of the Born charges. A mode's diffusivity sums its couplings to the others by the heat flux, and we gave that sum's delta function a Gaussian's standard deviation of 1.8 meV, which is four spacings of the lower half of the modes. The modes have Bose–Einstein statistics, and the structure is frozen at every temperature. Anharmonicity, the long free paths of sound waves, any electrons' heat and a film's interfaces are left out.", "known_error": "It usually reads low, and it failed its check on films. For about 55 bulk oxide glasses at room temperature, it gave a median 0.8 of the measured value, and 0.65 to 1.1 for eight in ten. About a quarter of those were measured as diffusivities, which we multiplied by our own heat capacities. For 19 oxide and nitride films the median was 0.8 too, but that range was 0.5 to 1.6, and it predicted the changes between one laboratory's films no better than assuming none. In–Zn and In–Ga–Zn oxides read 0.45 to 0.75, and no oxide of Hf or Zr could be checked. Other temperatures are nearly unchecked, and the cold values can be much lower still, as Si₃N₄'s was at 100 K.", "at_300_k_w_per_m_k": 0.989, "along_x_y_and_z_at_300_k_w_per_m_k": [1.02, 0.904, 1.04], "by_temperature_w_per_m_k": {"100 K": 0.423, "150 K": 0.631, "200 K": 0.784, "250 K": 0.9, "300 K": 0.989, "400 K": 1.11, "500 K": 1.19, "600 K": 1.24}}, "dielectric_response": {"method": "Perturbation theory in r²SCAN+rVV10 by our DFT code, on a shifted 2×2×2 mesh, with the ions' part from the harmonic modes at Γ. One soft mode can dominate that part in a cell.", "known_error": "These weren't themselves checked against measurements. In 356 oxide cells both constants were a median 2% above those of a method in VASP, whose static constant erred by about 25% against measured oxides. That one was 1.6 to 1.8 times too high for five of nine films with much La or Zr, and only 0.4 to 0.6 of the four highest measured constants, those of Nb₂O₅, SrTa₂O₆, LaLuO₃ and a bismuth borate.", "electronic_dielectric_constant": 2.75, "static_dielectric_constant": 5.21, "mean_born_charges_e": {"B": 2.06, "N": -2.06, "O": -1.76, "Si": 3.25}}, "notes_on_the_results": {"caution": ["In this cell, as last relaxed in r²SCAN+rVV10 by our DFT code, boron has only two neighbours within 2 Å at 1 of 8 sites. The learned potential's fast quench often leaves such atoms, which a real glass needn't have. In r²SCAN+rVV10, cells with them typically have a harmonic mode at 1,800 to 2,100 cm⁻¹, which cells without them lack."]}, "run_times": ["r²SCAN+rVV10 relaxation, perturbation theory with a field and Allen–Feldman sums in our DFT code (99 atoms): 403 s on 16 vCPUs (AMD EPYC)."]}